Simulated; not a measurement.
{"formula": "Ag2SeO3", "space_group": "P2_1/c", "property": "band gap", "method": {"name": "HSE06, without phonons or spin–orbit coupling, but for the values that name the coupling", "program": "dft", "known_error": "In our tests on 80 compounds of Cu or Ag, HSE06 missed the measured gap by 0.35 eV on average, and was usually too narrow."}, "notes": ["HSE06's band edges were sought on its k-mesh, at points where the ground state's bands lie at or near their edges, and where its own levels pointed to a narrower gap. So a place that symmetry doesn't fix is usually taken from those bands, and is only rough.", "Coordinates of k are in the reciprocal axes of the conventional cell."], "structure": {"cell": {"a": 4.821, "b": 10.358, "c": 6.986, "beta": 89.7}, "sites": [["Ag", "4e", 0.2293, 0.0848, 0.1271], ["Ag", "4e", 0.2217, 0.7492, 0.0965], ["Se", "4e", 0.2515, 0.0924, 0.6578], ["O", "4e", 0.1034, 0.6064, 0.8557], ["O", "4e", 0.2739, 0.5347, 0.313], ["O", "4e", 0.3124, 0.2186, 0.812]], "relaxed_in": "r²SCAN", "starting_structure": "a calculated one from the Materials Project"}, "values": {"band_gap_eV": 3.35, "gap_type": "indirect", "valence_top_at": "near k = (0.47, 0.28, −0.29)", "conduction_bottom_at": "Γ", "least_direct_gap_eV": 3.43, "least_direct_gap_at": "Γ", "band_gap_with_spin_orbit_eV": 3.33}, "measured": ["Measured: band gap 3.72 eV (powder, diffuse reflectance)."], "ground_state": {"method": "r²SCAN", "program": "dft", "energy_above_hull_meV_per_atom": 0, "band_gap_eV": 2.21, "magnetic_order": "none"}, "notes_on_the_results": {"notes": ["The gap with spin–orbit coupling is HSE06's, less the 0.02 eV that the coupling takes from the gap in r²SCAN on this structure."]}, "run_times": {"this_property": ["HSE06 single point with band energies (24 atoms, 45 k-points, bands at 3 k-points): 69 s on 16 vCPUs (AMD EPYC).", "r²SCAN+SOC single point with band energies (24 atoms, 36 k-points, with a search for the band edges over many further k-points): 29 s on 16 vCPUs (AMD EPYC).", "Together these used 26 vCPU-minutes.", "Of these, the runs added for a study of the band edges with spin–orbit coupling (methods run: r²SCAN+SOC) used 7.7 vCPU-minutes.", "A calculation may also rest on runs that weren't added for it."]}}